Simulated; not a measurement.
{"formula": "CsTlY2S4", "space_group": "P-6m2", "property": "phonon spectrum", "method": {"name": "harmonic phonons by finite displacements in r²SCAN+rVV10", "program": "The DFT code for the forces and phonopy 4.13 for the interpolation, with our own scripts for the force constants and sums", "known_error": "In our tests of r²SCAN on insulators without moments, the highest optical frequency at Γ, without any longitudinal shift, was typically 1.3% from the measured one (91 crystals) and the entropy at 298 K 1.2% (62), with nine in ten within about 6 and 4%, but one soft polar mode was 30% too low."}, "notes": ["The force constants are from frozen waves at 8 distinct wavevectors, on a superlattice that is at least 16 Å across.", "The LO–TO splitting is from Born charges and ε∞ found by perturbation theory with r²SCAN.", "The optical frequencies at Γ are without the shift of the longitudinal modes.", "The sums over the modes are given whether or not the crystal survives to each temperature, and leave out anharmonicity and thermal expansion.", "An instability between the calculated wavevectors could be missed, as could a weak one to a uniform strain.", "The Debye temperature is that of a Debye spectrum with the same mean frequency, and can lie far from the usual one, which rests on the sound waves.", "The dispersion's lines are in the reciprocal axes of the conventional cell, and run from Γ up to the wave that doubles the primitive cell. A point with * is interpolated, which is least sure for the lowest branches, and can make a real mode imaginary. At ζ = 0 the longitudinal modes have their shift for that direction.", "The vibrations are calculated without spin–orbit coupling, which can shift them with such heavy atoms.", "The remaining notes are on the crystal's structure and ground state.", "The gap in r²SCAN+rVV10 is typically 20 to 30% too narrow, by our tests.", "With spin–orbit coupling a gap in r²SCAN+rVV10 is usually too narrow, so it needn't be nearer the real one than the gap without."], "structure": {"cell": {"a": 4.025, "c": 15.469}, "sites": [["Cs", "1a", 0, 0, 0], ["Tl", "1d", "1/3", "2/3", 0.5], ["Y", "2i", "2/3", "1/3", 0.2601], ["S", "2g", 0, 0, 0.3557], ["S", "2h", "1/3", "2/3", 0.1641]], "relaxed_in": "r²SCAN+rVV10", "starting_structure": "a calculated one from the Open Quantum Materials Database"}, "values": {"has_imaginary_modes": false, "highest_frequency_cm-1": 316, "optical_frequencies_at_gamma_cm-1": [40, 40, 47, 47, 65, 65, 80, 93, 105, 196, 196, 197, 197, 212, 212, 212, 212, 256, 276, 280, 314], "highest_longitudinal_frequency_at_gamma_cm-1": 316, "frequencies_at_zone_boundary_cm-1": {"A": [22, 22, 26, 26, 44, 49, 52, 52, 64, 64, 112, 126, 196, 196, 197, 197, 211, 211, 213, 213, 277, 278, 314, 315], "M": [36, 40, 53, 57, 70, 78, 102, 107, 108, 109, 174, 176, 201, 201, 207, 208, 209, 215, 228, 238, 244, 248, 271, 276], "L": [36, 40, 53, 57, 70, 77, 105, 106, 107, 108, 175, 175, 201, 201, 207, 208, 209, 215, 230, 236, 244, 247, 273, 275]}, "dispersion_cm-1": {"(ζ, 0, 0)": {"ζ = 0": [0, 0, 0, 40, 41, 47, 47, 65, 66, 80, 93, 105, 196, 197, 197, 212, 212, 212, 212, 256, 276, 280, 305, 314], "ζ = 1/8*": [26, 26, 37, 43, 50, 61, 61, 70, 80, 85, 93, 106, 198, 199, 211, 212, 214, 215, 219, 251, 269, 280, 294, 303], "ζ = 1/4": [36, 39, 42, 50, 63, 63, 83, 84, 101, 103, 126, 127, 201, 203, 210, 211, 217, 218, 222, 247, 249, 263, 283, 297], "ζ = 3/8*": [37, 39, 49, 55, 69, 72, 100, 100, 103, 109, 160, 163, 202, 206, 208, 208, 210, 215, 225, 236, 246, 247, 278, 285], "ζ = 1/2": [36, 40, 53, 57, 70, 78, 102, 107, 108, 109, 174, 176, 201, 201, 207, 208, 209, 215, 228, 238, 244, 248, 271, 276]}, "(ζ, ζ, 0)": {"ζ = 0": [0, 0, 0, 40, 41, 47, 47, 65, 66, 80, 93, 105, 196, 197, 197, 212, 212, 212, 212, 256, 276, 280, 305, 314], "ζ = 1/6*": [38, 39, 43, 55, 65, 66, 96, 97, 103, 105, 134, 136, 201, 205, 212, 213, 215, 218, 227, 245, 246, 259, 279, 287], "ζ = 1/4": [35, 45, 50, 62, 70, 74, 103, 105, 130, 131, 165, 165, 197, 208, 211, 211, 215, 221, 234, 236, 243, 248, 270, 270], "ζ = 1/3*": [34, 49, 50, 68, 69, 75, 103, 105, 159, 161, 161, 163, 195, 206, 209, 210, 215, 215, 239, 241, 242, 246, 264, 267], "ζ = 1/2": [36, 40, 53, 57, 70, 78, 102, 107, 108, 109, 174, 176, 201, 201, 207, 208, 209, 215, 228, 238, 244, 248, 271, 276]}, "(0, 0, ζ)": {"ζ = 0": [0, 0, 0, 40, 40, 47, 47, 65, 65, 82, 93, 132, 196, 196, 197, 197, 212, 212, 212, 212, 276, 279, 314, 316], "ζ = 1/8*": [6, 6, 12, 38, 38, 48, 48, 65, 65, 76, 98, 131, 196, 196, 197, 197, 212, 212, 213, 213, 276, 278, 314, 316], "ζ = 1/4*": [12, 12, 23, 34, 34, 50, 50, 65, 65, 67, 104, 129, 196, 196, 197, 197, 211, 211, 213, 213, 276, 278, 314, 316], "ζ = 3/8*": [18, 18, 30, 30, 35, 52, 52, 57, 64, 64, 110, 127, 196, 196, 197, 197, 211, 211, 213, 213, 276, 278, 314, 315], "ζ = 1/2": [22, 22, 26, 26, 44, 49, 52, 52, 64, 64, 112, 126, 196, 196, 197, 197, 211, 211, 213, 213, 277, 278, 314, 315]}}, "density_of_states": {"bin_width_cm-1": 20, "percent_of_modes": [0, 7, 10, 10, 4, 11, 2, 2, 4, 3, 22, 8, 8, 6, 3, 0]}, "mean_frequency_cm-1": 159, "mean_frequency_by_element_cm-1": {"Cs": 69, "Tl": 44, "Y": 147, "S": 215}, "debye_temperature_of_the_mean_frequency_K": 304, "widest_gap_cm-1": 17, "branch_groups": [{"branches": 12, "range_cm-1": [0, 176], "kinetic_energy_percent": {"Y": 36, "Tl": 25, "Cs": 25, "S": 14}}, {"branches": 12, "range_cm-1": [193, 316], "kinetic_energy_percent": {"S": 86, "Y": 14}}], "zero_point_energy_meV_per_atom": 29.5, "vibrational_free_energy_meV_per_atom": {"50 K": 28, "100 K": 23, "200 K": 1, "298 K": -32, "600 K": -177, "1000 K": -429}, "vibrational_entropy_J_per_K_mol_atoms": {"50 K": 5.9, "100 K": 14.4, "200 K": 27.8, "298 K": 36.9, "600 K": 53.8, "1000 K": 66.5}, "isochoric_heat_capacity_J_per_K_mol_atoms": {"50 K": 8.7, "100 K": 16.2, "200 K": 21.9, "298 K": 23.5, "600 K": 24.6, "1000 K": 24.8}, "isochoric_specific_heat_at_298_K_J_per_g_K": 0.292, "mean_on_site_force_constant_N_per_m": {"Cs": 42, "Tl": 27, "Y": 133, "S": 92}, "rms_displacement_along_one_axis_at_298_K_Å": {"Cs": 0.119, "Tl": 0.146, "Y": 0.088, "S": 0.094}, "rms_displacement_along_one_axis_at_0_K_Å": {"Cs": 0.044, "Tl": 0.045, "Y": 0.04, "S": 0.053}, "rms_displacement_by_axis_at_298_K_Å": {"Cs": {"c": 0.111, "perpendicular to c": 0.122}, "Tl": {"c": 0.158, "perpendicular to c": 0.14}, "Y": {"c": 0.096, "perpendicular to c": 0.083}, "S": {"c": 0.094, "perpendicular to c": 0.094}}}, "ground_state": {"method": "r²SCAN+rVV10", "program": "dft", "energy_above_hull_meV_per_atom": 2, "magnetic_order": "none"}, "notes_on_the_results": {"notes": ["The zone's boundary is listed only where a wave doubles the cell. The softest mode there has 66% of its kinetic energy on Tl, 20% on Y and 14% on S, and moves the atoms mostly perpendicular to c. Tl moves furthest."]}, "run_times": {"this_property": ["r²SCAN+rVV10 single point (8 atoms, 128 k-points): 15 s on 4 vCPUs (Intel Xeon).", "r²SCAN+rVV10 single point, 59 runs: from 8 s (8 atoms, 128 k-points) to 55 s (32 atoms, 32 k-points) on 16 vCPUs, summing to 27 min.", "r²SCAN DFPT permittivity and Born charges with their ground state (8 atoms, 98 k-points, further k-points of its own for the field's response): 16 s on 16 vCPUs (Intel Xeon).", "phonopy, phonon spectrum and thermal properties from given force constants (8 atoms): 3 s on 4 vCPUs (AMD EPYC).", "phonopy, phonon density of states from given force constants (8 atoms): 3 s on 4 vCPUs (AMD EPYC).", "phonopy, phonon dispersion from given force constants (8 atoms): 2 s on 4 vCPUs (AMD EPYC).", "Together these used 7.2 vCPU-hours."]}}